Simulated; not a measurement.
{"formula": "ScSi", "space_group": "Cmcm", "property": "a calculation that gave no result", "of": {"calculation": "a search for hops in a learned potential", "settings": {"ion": "Si", "by": "vacancy"}}, "method": {"name": "a search for hops in a learned potential, for the crystal as relaxed in r²SCAN", "program": "UPET 0.3.1, and the DFT code"}, "structure": {"cell": {"a": 3.992, "b": 9.892, "c": 3.663}, "sites": [["Sc", "4c", 0, 0.139, 0.25], ["Si", "4c", 0, 0.4193, 0.25]], "relaxed_in": "r²SCAN", "starting_structure": "a calculated one from the Materials Project"}, "ground_state": {"method": "r²SCAN", "program": "dft", "energy_above_hull_meV_per_atom": 0, "magnetic_order": "none"}, "notes_on_the_results": {"notes": ["No barrier is given for Si by vacancies in all three directions, since the lowest path that was found between Si's own sites needs a hop of 4.31 Å, while Sc's lie 2.77 Å from them, so that a cycle of jumps through those, which isn't tried, may be lower. So DFT had no sound path to calculate. The search ran in the learned potential PET-MAD, in a supercell of 48 atoms that repeats every 9.9 Å, with the crystal's lattice held. The vacancy and its saddles were then relaxed again in a cell of 288 atoms (17.7 Å), whose energies are given. Energies are counted from the vacancy's lowest form. The lowest hops are one of 2.43 Å in the bc plane, with its saddle at 0.73 eV; one of 3.66 Å along c, at 3.31 eV; one of 3.99 Å along a, at 3.69 eV; one of 4.31 Å, at 3.97 eV; one of 5.33 Å along ⟨110⟩, at 4.90 eV. Of 7 candidate hops, 6 were followed to a saddle. As the potential relaxes them, without DFT, the hops that it followed to a saddle cross the crystal in all three directions at 3.97 eV, which fails a check and may be far off. That figure doesn't count as a value. Every barrier, place, length and energy here, but the perfect crystal's, comes from structures that the learned potential relaxed and DFT didn't. In the supercell the potential has 0.72 eV for the saddle that limits its own easiest path, and on the same structures, with no atom moved, a second potential, PET-OMat, has 0.62 eV."]}, "run_times": {"this_calculation": ["The learned potential PET-MAD, relaxations and nudged elastic bands for a vacancy's hops (47 atoms, at least 6 paths, minima and saddles relaxed again with 287 atoms): 9.1 min on 16 vCPUs (AMD EPYC)."]}}